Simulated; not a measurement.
{"formula": "Sr2Ir4SnSb3", "space_group": "P-4m2", "property": "Mössbauer parameters", "of": {"nucleus": "119Sn"}, "method": {"name": "r²SCAN", "program": "dft", "known_error": "In our tests its isomer shifts missed 27 measured ones by 0.12 mm/s on average, and its splittings were typically a quarter off, and too large for tin(II)."}, "notes": ["The parameters are for atoms at rest. Velocities are for the γ ray of 23.87 keV. The splitting has the sign of eQVzz, for the excited level's tabulated quadrupole moment Q of −132 mb (Stone, IAEA, INDC(NDS)-0833, 2021).", "The isomer shift is against CaSnO₃ or SnO₂, from the density at the nucleus by a straight line that is fitted to the measured shifts of 27 sites. How well it ranks similar crystals hasn't been tested.", "Spin–orbit coupling is left out, which can move the gradients at and beside Ir, Sn and Sb. In our tests it moved some heavy elements' by next to nothing, and Bi's in Bi₂Se₃ by over half."], "values": {"sites": {"Sn": {"isomer_shift_mm_per_s": 1.59, "quadrupole_splitting_mm_per_s": 0.99, "Vzz_1e21_V_per_m2": -11.9, "asymmetry": 0, "Vzz_axis": "along c"}}}, "structure": {"cell": {"a": 4.481, "c": 10.921}, "sites": [["Sr", "2g", 0, 0.5, 0.2498], ["Ir", "1a", 0, 0, 0], ["Ir", "1b", 0.5, 0.5, 0], ["Ir", "2g", 0, 0.5, 0.6293], ["Sn", "1c", 0.5, 0.5, 0.5], ["Sb", "1d", 0, 0, 0.5], ["Sb", "2g", 0, 0.5, 0.867]], "relaxed_in": "r²SCAN", "starting_structure": "a calculated one from the Alexandria database"}, "ground_state": {"method": "r²SCAN", "program": "dft", "energy_above_hull_meV_per_atom": 16, "magnetic_order": "none"}, "notes_on_the_results": {"notes": ["By Löwdin's projections, Sn's valence shell holds 1.33 s and 2.68 p electrons, of which the p orbital along the axis of Vzz holds 1.02 electrons, and the two across it 0.83 each on average. These counts move charge from anions to cations, so they compare only between sites with like neighbours, and to about 0.03 electron. In our tests an imbalance of under 0.2 electron followed the gradient poorly. In a few test crystals an s electron was worth about +3.6 mm/s of shift, and a p electron −0.4."]}, "run_times": {"this_property": ["r²SCAN single point with electric field gradients (10 atoms, 1,800 k-points): 34 s on 16 vCPUs (AMD EPYC).", "r²SCAN single point with electric field gradients (10 atoms, 784 k-points): 45 s on 4 vCPUs (AMD EPYC).", "r²SCAN single point (10 atoms, 384 k-points): 37 s on 4 vCPUs (AMD EPYC).", "Together these used 15 vCPU-minutes."]}}